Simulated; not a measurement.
{"subject": "Diffusion of one Mg adatom on bare β-Si₃N₄(0001)", "series": ["Adatoms on bare β-Si₃N₄(0001), in which the adatom changes", "Mg adatoms on bare faces of compounds and semiconductors, in which the substrate changes"], "substrate": "The cell has H₁₈N₆₀Si₄₅ and one adatom, in 13.16 × 13.16 Å at 120°, and is 22.8 Å high. The slab was cut from the bulk crystal, with five atomic planes. Its lowest layers are held at the bulk's places, and their cut bonds are capped with H. Its top was annealed with the learned potential PET-MAD-S 1.6, and r²SCAN+rVV10 then chose among several forms. Its lattice constants are r²SCAN+rVV10's. This is the cleaved face, whose threefold Si and twofold N atoms have states in the gap. The crystal's own narrow channels run straight through the slab, to its held back. So a structure in which the slab's atoms have moved far can count some of that gain as binding. The clean slab was relaxed in each semilocal method, also from one random shake, which found nothing lower by over 0.02 eV.", "method": {"r²SCAN+rVV10": "Plane-wave PAW in the DFT code, with a cutoff of 510 eV (the middle of a smooth one), 2 × 2 k-points centred on Γ, Gaussian smearing of 0.01 eV extrapolated to zero, and a dipole correction. Spin is collinear, with a free moment. Each site and saddle is converged to 0.03 eV/Å on DFT's own forces, and each saddle's DFT curvature along its path is negative or nearly zero, unless a doubt says otherwise. Forces had an SCF tolerance of 1e-6 eV an atom, which is looser than the default. Each energy had the default, and the program's search for lower electronic states.", "rev-vdW-DF2": "Converged in the same way in the same cell, with a cutoff of 510 eV. r²SCAN+rVV10's points didn't give its barriers, so it had a search of its own, from those paths.", "PBEsol": "Converged in the same way in the same cell, with a cutoff of 510 eV. r²SCAN+rVV10's points didn't give its barriers, so it had a search of its own, from those paths.", "HSE06+D3(BJ)": "Single points on r²SCAN+rVV10's structures, at 510 eV, with the search for lower electronic states. D3 has its published weights, under which its coefficients can jump along a path, so the barriers are HSE06's without it. Only each route's highest saddle was repeated.", "search": "The learned potential PET-MAD-S v1.6.0 and then PET-OMat-S v1.0.0, corrected to this case's 134 r²SCAN+rVV10 points, proposed the structures. From 17 unlike places it found 13 sites and traced 43 paths between sites. Exchange with the surface's atoms isn't covered. Every energy here is DFT's, but which sites a saddle joins, and the stability of each point in other directions, rest on that corrected potential. Routes that stop at a minimum beneath the surface weren't sought.", "left_out": "The energies have no zero-point or thermal part, and no spin–orbit coupling. The cell is neutral, and the surface has no defects but those named."}, "known_errors": ["Against 87 measured barriers on flat faces, mostly of metals, r²SCAN+rVV10's median error is 26% (0.08 eV), more often too high than too low, which misses our mark of 20%. Between cases that share an adatom or a substrate and differ by over 0.1 eV, it has the right order in 169 of 186 pairs, with a mean error of 47% of the mean difference. The measurements have errors too, and those of different laboratories sometimes differ severalfold. Only 9 of them aren't on metals (Ge(001), Si(001), TiO2(110), graphene), and there the median error is 31% (0.09 eV), or 26% in PBEsol.", "Against 26 measured adsorption energies of metal atoms, nearly all on metals, r²SCAN+rVV10's median error is 26% (0.53 eV; always guessing the measured median gives 15%), and it binds too strongly in 21. That misses our mark of 10%.", "A harder search from other starts, begun on another potential, was made for 19 random cases of this sort (4 slower ones, on the less symmetric faces above all, had not ended, and may do worse). It changed 1 of 18 barriers by over 0.03 eV (+0.12 eV), and 3 more had a value in only one of the searches. Rearranged structures are only met by chance, and it met one over 0.1 eV below the usual search's lowest in 4 of those cases. In one its lowest site was 0.1 eV (3%) lower.", "Thicker or wider slabs of this sort weren't tried with an adatom."], "meanings": "An adsorption energy is from the clean slab and the free atom, and is negative where the atom binds. A barrier for hopping is the highest saddle on the lowest route that was found from the adatom's lowest site to a copy of it, less that site's energy. A structure counts as rearranged, and not as a site, if an atom of the slab has left its place, or if the adatom lies over 2 Å below where it would touch the slab from above (by covalent radii).", "doubts": ["Some of these results are doubtful; see the notes after them."], "energies_eV": {"barrier for hopping, in the easiest direction": {"PBEsol": 2.001}, "barrier for hopping, in any other direction": {"PBEsol": 2.001}, "adsorption energy": {"r²SCAN+rVV10": -3.709, "rev-vdW-DF2": -3.333, "PBEsol": -3.945, "HSE06+D3(BJ)": -3.661}, "adsorption energy in the rearranged structure": {"r²SCAN+rVV10": -3.834}}, "not_found": ["r²SCAN+rVV10 has no barrier for hopping in the easiest direction, as the paths that were tried lead down into a rearranged structure.", "rev-vdW-DF2 has no barrier for hopping in the easiest direction, as its search ended with no route whose site and highest saddle it had both matched to converged ones."], "agreement_between_methods": ["The adsorption energy spans 0.612 eV among these 4 methods, or 17% of their mean size.", "They agree on the sign of each energy that more than one of them gives."], "rates_per_second": {"about": "At 25, 100, 250 and 400 °C, for crossing one copy of that saddle from the site that its barrier counts from, by transition-state theory with no tunnelling or recrossing. The prefactors haven't been checked against measurements, and an error of 0.1 eV in a barrier changes a rate 49-fold at 25 °C and 5.6-fold at 400 °C.", "hopping, in the easiest direction": {"prefactor": "6.2e12, 7.8e12, 1.1e13, 1.4e13 (assumed to be kT/h, so these rates may be tenfold off or more)", "PBEsol": "9.3e-22, 7.3e-15, 5.8e-7, 1.5e-2"}, "hopping, in any other direction": {"prefactor": "6.2e12, 7.8e12, 1.1e13, 1.4e13 (assumed to be kT/h, so these rates may be tenfold off or more)", "PBEsol": "9.3e-22, 7.3e-15, 5.8e-7, 1.5e-2"}}, "sites_and_saddles_in_r²SCAN+rVV10": {"lowest site": {"nearest_neighbours_A": "2 N at 2.09, 1 N at 2.10, 1 N at 2.85, 1 N at 2.86, 1 N at 2.88, 2 Si at 2.90, 1 Si at 2.92, 1 Si at 2.97, 2 Si at 2.98", "height_over_the_clean_slab's_outermost_atom_A": -0.32, "most_displaced_atom_of_the_slab": "Si, by 1.25 Å, with its neighbours 1 N at 1.63, 1 N at 1.68, 1 N at 1.70 Å", "adatom's_Bader_charge_e": 1.72, "adatom's_Hirshfeld_moment_muB": 0.0, "cell's_moment_muB": 2.0, "highest_filled_and_lowest_empty_level_at_the_sampled_k_points_from_the_vacuum_eV": {"r²SCAN+rVV10": [-5.38, -3.41], "HSE06+D3(BJ)": [-5.75, -3.2]}, "atoms_around_the_adatom_A": "Mg 0.00 0.00 0.00; N -1.72 -1.19 0.04; N -0.16 2.09 0.04; N 1.90 -0.89 0.04; N -2.27 1.02 -1.39; N 0.26 -2.48 -1.39; N 2.05 1.47 -1.39; Si -2.90 -0.04 -0.15; Si 1.49 -2.49 -0.14; Si 1.42 2.55 -0.18; Si -1.19 2.39 -1.30; Si -1.47 -2.24 -1.30; Si 2.68 -0.15 -1.29; N -1.90 -1.39 -2.82; N -0.23 2.35 -2.82; N 2.18 -0.96 -2.81; Si -2.63 0.19 -2.87; Si 1.17 -2.38 -2.87; Si 1.51 2.20 -2.88"}, "other site 1": {"energy_over_the_lowest_site_eV": 0.086, "nearest_neighbours_A": "2 N at 2.09, 1 N at 2.13, 1 Si at 2.66, 1 Si at 2.67, 1 Si at 2.91", "height_over_the_clean_slab's_outermost_atom_A": 0.04, "most_displaced_atom_of_the_slab": "N, by 0.37 Å", "adatom's_Bader_charge_e": 1.71, "adatom's_Hirshfeld_moment_muB": 0.1, "cell's_moment_muB": 2.0, "highest_filled_and_lowest_empty_level_at_the_sampled_k_points_from_the_vacuum_eV": {"r²SCAN+rVV10": [-5.11, -3.42]}, "atoms_around_the_adatom_A": "Mg 0.00 0.00 0.00; N 1.89 -0.83 -0.31; N -1.69 -1.18 -0.33; N -0.10 2.11 -0.31; Si -2.64 0.21 -0.26; Si 1.19 -2.38 -0.25; Si 1.47 2.44 -0.59; N -2.24 1.07 -1.76; N 0.27 -2.50 -1.76; Si -1.44 -2.18 -1.68; Si -1.14 2.39 -1.68; N 2.14 1.49 -1.80; Si 2.69 -0.19 -1.67; N -1.89 -1.37 -3.19; N -0.17 2.37 -3.18; N 2.20 -0.97 -3.18; Si -2.62 0.20 -3.20; Si 1.20 -2.40 -3.20"}, "other site 2": {"energy_over_the_lowest_site_eV": 1.168, "nearest_neighbours_A": "1 N at 2.10, 1 N at 2.23, 1 N at 2.37, 1 Si at 2.54, 1 Si at 2.61, 1 N at 2.78, 1 Si at 2.88", "height_over_the_clean_slab's_outermost_atom_A": 0.54, "most_displaced_atom_of_the_slab": "Si, by 1.38 Å, with its neighbours 1 N at 1.61, 1 N at 1.68, 1 N at 1.72 Å", "adatom's_Bader_charge_e": 1.68, "adatom's_Hirshfeld_moment_muB": 0.0, "highest_filled_and_lowest_empty_level_at_the_sampled_k_points_from_the_vacuum_eV": {"r²SCAN+rVV10": [-5.53, -3.34]}, "atoms_around_the_adatom_A": "Mg 0.00 0.00 0.00; N -1.95 0.09 -0.77; N 2.09 -0.11 -0.76; N 0.17 1.21 -2.03; Si 0.26 -2.45 -0.62; Si 1.25 -0.19 -2.28; N 0.29 -1.60 -2.25; Si -1.59 1.03 -2.17; Si -2.86 -1.28 -0.97; Si 0.94 2.79 -2.17; N -2.56 -2.75 -0.34; Si 3.70 -0.19 -0.99; N 0.98 3.74 -0.75; N -2.21 2.65 -2.19; N 0.50 -4.04 -0.77"}, "rearranged structure": {"energy_over_the_lowest_site_eV": -0.124, "nearest_neighbours_A": "1 N at 2.07, 1 N at 2.09, 1 N at 2.11, 1 Si at 2.72, 1 N at 2.88, 1 Si at 2.92, 1 Si at 2.93", "height_over_the_clean_slab's_outermost_atom_A": -0.15, "most_displaced_atom_of_the_slab": "Si, by 1.67 Å, with its neighbours 1 N at 1.66, 1 N at 1.70, 1 N at 1.72 Å", "adatom's_Bader_charge_e": 1.71, "adatom's_Hirshfeld_moment_muB": -0.04, "highest_filled_and_lowest_empty_level_at_the_sampled_k_points_from_the_vacuum_eV": {"r²SCAN+rVV10": [-5.13, -3.32]}, "atoms_around_the_adatom_A": "Mg 0.00 0.00 0.00; N 1.92 -0.78 -0.11; N -1.74 -1.15 -0.12; N -0.12 2.10 -0.13; Si 1.32 -2.37 -0.04; N 0.29 -2.42 -1.54; Si -2.90 0.02 -0.32; Si 1.45 2.52 -0.40; N -2.26 1.06 -1.58; Si -1.42 -2.17 -1.45; N 2.12 1.52 -1.59; Si -1.16 2.41 -1.49; Si 2.70 -0.15 -1.46; N -1.91 -1.38 -2.99; N 2.18 -0.92 -2.99; N -0.18 2.37 -3.00; Si 1.19 -2.35 -3.01; Si -2.62 0.21 -3.04; Si 1.55 2.23 -3.06"}}, "in_the_other_searches": {"rev-vdW-DF2": {"lowest site": {"nearest_neighbours_A": "1 N at 2.13, 1 N at 2.15, 1 N at 2.16, 1 N at 2.82, 1 N at 2.83, 1 Si at 2.86, 1 N at 2.89, 1 Si at 2.93, 1 Si at 2.94", "size_of_the_adatom's_moment_muB": 0.0}}, "PBEsol": {"lowest site": {"nearest_neighbours_A": "1 N at 2.14, 1 N at 2.17, 1 N at 2.18, 2 N at 2.77, 1 N at 2.83, 1 Si at 2.83, 1 Si at 2.90, 1 Si at 2.91", "size_of_the_adatom's_moment_muB": 0.0}, "saddle of the easiest hop": {"nearest_neighbours_A": "1 N at 2.03, 1 Si at 2.41", "size_of_the_adatom's_moment_muB": 0.0}}}, "clean_surface": {"band_edges_on_a_Γ_centred_3x3_mesh_from_the_vacuum_eV": {"r²SCAN+rVV10": [-6.19, -3.34], "HSE06+D3(BJ)": [-6.75, -3.02]}, "the_same_at_the_k_points_of_the_adatom's_runs,_which_can_miss_the_edges": {"r²SCAN+rVV10": [-6.19, -3.35], "HSE06+D3(BJ)": [-6.75, -3.03]}}, "free_atom": {"moment_muB": {"r²SCAN+rVV10": 0.0, "rev-vdW-DF2": 0.0, "PBEsol": 0.0, "HSE06+D3(BJ)": 0.0}}, "notes_on_the_results": {"doubts": ["The search met a structure in which the atom has gone beneath the surface, or displaced or reacted with its atoms, and which is 0.12 eV lower in r²SCAN+rVV10 and 0.03 eV lower in rev-vdW-DF2. So any barriers are those of a metastable adatom, and the barrier to that structure, which wasn't calculated, may be lower.", "At the lowest site the atom lies within the top layers, with six or more of their atoms around it, so it is no ordinary adatom."]}, "run_times": ["r²SCAN+rVV10 relaxation of a clean slab (123 atoms): 97 s on 16 vCPUs (AMD EPYC).", "search for sites and paths on the learned potential PET-MAD-S v1.6.0 (124 atoms): 422 s on 16 vCPUs (Intel Xeon).", "r²SCAN+rVV10 single points that steer the search in the DFT code, 16 runs (124 atoms): 75 to 400 s each on 16 vCPUs (AMD EPYC, AMD EPYC 9755, Intel Xeon).", "search for sites and paths on the learned potential PET-OMat-S v1.0.0, corrected to the DFT points so far, 20 runs (124 atoms): 1,813 to 18,890 s each on 16 vCPUs (AMD EPYC, Intel Xeon).", "r²SCAN+rVV10 points that settle a minimum, and its search for lower states, in the DFT code, 2 runs (124 atoms): 930 to 1,730 s each on 16 vCPUs (Intel Xeon).", "r²SCAN+rVV10 points that settle a saddle, and its search for lower states, in the DFT code (124 atoms): 1,372 s on 16 vCPUs (AMD EPYC).", "r²SCAN+rVV10 points that settle a minimum, and its search for lower states, in the DFT code, 10 runs (124 atoms): 45 to 166 s each on one H100.", "r²SCAN+rVV10 single points that steer the search in the DFT code, 5 runs (124 atoms): 9 to 14 s each on one H100.", "r²SCAN+rVV10 points that settle a saddle, and its search for lower states, in the DFT code, 2 runs (124 atoms): 48 to 53 s each on one H100.", "r²SCAN+rVV10 single point of a clean slab, with the search for lower states, in the DFT code (123 atoms): 93 s on 16 vCPUs (AMD EPYC).", "r²SCAN+rVV10 states of a free atom in the DFT code (1 atoms): 47 s on 8 vCPUs (AMD EPYC).", "r²SCAN+rVV10 single point of a clean slab, for its band edges, in the DFT code (123 atoms): 9 s on one H200.", "rev-vdW-DF2 relaxation of a clean slab, 2 runs (123 atoms): 43 to 146 s each on 16 vCPUs (AMD EPYC).", "rev-vdW-DF2 single point of a clean slab, with the search for lower states, in the DFT code (123 atoms): 86 s on 16 vCPUs (AMD EPYC).", "rev-vdW-DF2 states of a free atom in the DFT code (1 atoms): 17 s on 8 vCPUs (AMD EPYC).", "rev-vdW-DF2 points that settle a minimum, and its search for lower states, in the DFT code, 5 runs (124 atoms): 70 to 148 s each on one H100.", "rev-vdW-DF2 single points that steer the search in the DFT code, 20 runs (124 atoms): 11 to 42 s each on one H100.", "rev-vdW-DF2 points that settle a saddle, and its search for lower states, in the DFT code, 5 runs (124 atoms): 66 to 151 s each on one H100.", "PBEsol relaxation of a clean slab, 2 runs (123 atoms): 29 to 96 s each on 16 vCPUs (AMD EPYC).", "PBEsol single point of a clean slab, with the search for lower states, in the DFT code (123 atoms): 79 s on 16 vCPUs (AMD EPYC).", "PBEsol states of a free atom in the DFT code (1 atoms): 8 s on 8 vCPUs (AMD EPYC).", "PBEsol points that settle a minimum, and its search for lower states, in the DFT code, 3 runs (124 atoms): 57 to 119 s each on one H100.", "PBEsol single points that steer the search in the DFT code, 18 runs (124 atoms): 11 to 21 s each on one H100.", "PBEsol points that settle a saddle, and its search for lower states, in the DFT code, 5 runs (124 atoms): 39 to 126 s each on one H100.", "HSE06+D3(BJ) single point of a clean slab, with the search for lower states, in the DFT code (123 atoms): 34 s on one H100.", "HSE06+D3(BJ) states of a free atom in the DFT code (1 atoms): 50 s on 8 vCPUs (AMD EPYC 9755).", "HSE06+D3(BJ) single point of a clean slab, for its band edges, in the DFT code (123 atoms): 9 s on one H100.", "HSE06+D3(BJ) single points, with the search for lower states, in the DFT code (124 atoms): 59 s on one H100."]}